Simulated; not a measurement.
{"formula": "CaSiP2", "space_group": "P4_12_12", "property": "band gap under pressure", "method": {"name": "r²SCAN, from cells of slightly less and more volume with the shape and atoms relaxed, at 0 K", "program": "dft", "known_error": "In our tests of r²SCAN on nine mostly stiff crystals without moments, the gap's dE/d ln V was on average 1.0 eV from the measured one and its dE/dP 7 meV per GPa, though a soft crystal's error per GPa can be many times that."}, "notes": ["The remaining notes are on the crystal's structure and ground state.", "The gap in r²SCAN is typically 20 to 30% too narrow, by our tests."], "caution": "Some of these results are doubtful; see the notes after them.", "structure": {"cell": {"a": 7.185, "c": 26.24}, "sites": [["Ca", "8b", 0.1229, 0.1544, 0.0689], ["Ca", "8b", 0.1286, 0.3444, 0.6858], ["Si", "8b", 0.1148, 0.627, 0.7943], ["Si", "8b", 0.1157, 0.124, 0.8], ["P", "4a", 0.3653, 0.3653, 0], ["P", "4a", 0.8831, 0.8831, 0], ["P", "8b", 0.0668, 0.8688, 0.8482], ["P", "8b", 0.072, 0.3821, 0.8474], ["P", "8b", 0.1132, 0.6324, 0.4917]], "relaxed_in": "r²SCAN", "starting_structure": "a calculated one from the Materials Project"}, "values": {"gap_slope_with_pressure_meV_per_GPa": -10.1, "gap_slope_with_log_volume_eV": 0.65, "least_direct_gap_slope_with_log_volume_eV": 0.65, "hydrostatic_bulk_modulus_GPa": 64.6}, "ground_state": {"method": "r²SCAN", "program": "dft", "energy_above_hull_meV_per_atom": 14, "band_gap_eV": 1.28, "magnetic_order": "none"}, "notes_on_the_results": {"notes": ["With 2% less and more volume (steps of 0.02 in ln V), and the shape and atoms relaxed, the pressure changes by +1.35 and −1.24 GPa, which is a bulk modulus of 64.6 GPa. Each 1% of volume changes a by 0.32% and c by 0.35%.", "The r²SCAN gap changes by −14 meV when squeezed and by +12 meV when stretched, so dE/d ln V is 0.65 eV and dE/dP is −10.1 meV per GPa.", "The gap stays direct, so the least direct gap has nearly the same slope.", "A slope of under 1 eV in the volume is within the method's error, so even its sign is unsure.", "The remaining notes are on the crystal's structure and ground state.", "An estimate puts this formula's other structure higher. It rests on a stored DFT result in the DFT code's r²SCAN+rVV10, shifted by a fit to the scale of the DFT code's r²SCAN. Only the shift depends on a structure that a learned potential relaxed."]}, "run_times": {"this_property": ["r²SCAN relaxation in a fixed cell, 5 runs (64 atoms, 32 k-points): from 43 s (1 step) to 2.6 min (4 steps) on 16 vCPUs (AMD EPYC), summing to 7.1 min.", "r²SCAN single point with band energies, 3 runs (64 atoms, 16 k-points, bands at 12 k-points): 32 to 43 s each on 16 vCPUs (AMD EPYC), summing to 1.8 min.", "Together these used 2.4 vCPU-hours."]}}